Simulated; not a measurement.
{"formula": "BaZrO3", "space_group": "Pm-3m", "property": "the formation energy and the cohesive energy", "method": {"name": "the RPA on formation and cohesion, starting from the crystal as relaxed in r²SCAN", "program": "VASP 6.6.1", "as_run": ["VASP calculated the energy by the RPA, with exact exchange, on r²SCAN's orbitals, for the structure that r²SCAN relaxed, and moved no atom."], "by_quantity": ["formation energy: RPA; from hcp Zr", "cohesive energy: RPA"], "in_general": "Exact exchange plus correlation in the random-phase approximation (RPA), on r²SCAN's orbitals, for the relaxed crystal, its elements and most free atoms, without vibrations. It takes metals and magnets. In our tests it missed 41 measured formation enthalpies by 0.05 eV per atom on average, and r²SCAN by 0.07. Twelve light insulators' cohesive energies were 0.1 to 0.4 eV per atom below the measurements in Goldzak et al. (2022). VASP gives the exchange and correlation energies. In a second check, our DFT code repeats them for the crystal and most elements, but no free atom. Our own scripts combine and extrapolate runs with several cutoffs, k-meshes, boxes and frozen cores.", "caveats": ["In our tests the RPA bound most nonmagnetic oxides and fluorides too weakly, usually by under 0.1 eV per atom, and at worst by about 0.2.", "The error is judged from the changes with the k-mesh and from tests against a second program. The cohesive energy's error also has an allowance for the free atoms, which is largest, and partly a guess, for an open d shell. Both errors leave out the RPA's own error.", "The RPA's orbitals, r²SCAN's and not PBEsol's, were chosen here partly because they matched measured energies and volumes slightly better, in tests that may have included this crystal."]}, "notes": ["VASP calculated the energy by the RPA, with exact exchange, on r²SCAN's orbitals, for the structure that r²SCAN relaxed, and moved no atom.", "The error is judged from the changes with the k-mesh and from tests against a second program. The cohesive energy's error also has an allowance for the free atoms, which is largest, and partly a guess, for an open d shell. Both errors leave out the RPA's own error. Between two forms of one formula the elements cancel, which usually leaves an error of 0.01 to 0.025 eV per atom. The calculations went as far as 64 k-points for BaZrO₃."], "structure": {"cell": {"a": 4.205}, "sites": [["Ba", "1a", 0, 0, 0], ["Zr", "1b", 0.5, 0.5, 0.5], ["O", "3c", 0, 0.5, 0.5]], "relaxed_in": "r²SCAN", "starting_structure": "a measured one from the Crystallography Open Database"}, "values": {"formation_energy_by_the_RPA_in_eV_per_atom": "-3.59 (from hcp Zr)", "cohesive_energy_by_the_RPA_in_eV_per_atom": 6.61}, "notes_on_the_results": {"notes": ["Formation energy by the RPA: −3.59 ± 0.03 eV per atom, from bcc Ba (space group Im-3m), hcp Zr (space group P6_3/mmc) and O₂ molecules, whose energies were found beforehand. Solid Ba and Zr are as r²SCAN+rVV10 relaxed them.", "r²SCAN itself gives a formation energy of −3.596 eV per atom, from ω-Zr (space group P6/mmm, lower in r²SCAN than its usual form). In our tests the RPA bound most nonmagnetic oxides and fluorides too weakly, usually by under 0.1 eV per atom, and at worst by about 0.2.", "Cohesive energy by the RPA: 6.61 ± 0.07 eV per atom, from free atoms, without zero-point motion. For comparison, it gives 1.80 for bcc Ba, 5.9 ± 0.3 for hcp Zr and 2.46 for O₂ molecules, in eV per atom.", "r²SCAN itself gives a cohesive energy of 6.85 eV per atom. On the same structure as the RPA, exact exchange alone gives 4.4 eV per atom."], "on_the_method": {"uncertainty_of_the_calculation": {"formation energy": "0.03 eV per atom", "cohesive energy": "0.07 eV per atom"}}}, "run_times": {"this_calculation": ["Choice of k-meshes: 2 s on 4 vCPUs (Intel Xeon).", "VASP, r²SCAN ground state, 3 runs (5 atoms): from 14 s (3×3×3 k-mesh) to 39 s (432 k-points) on 16 vCPUs, summing to 72 s.", "VASP, RPA@r²SCAN total energy with its ground state (5 atoms, 3×3×3 k-mesh, 540 eV cutoff, all bands, 360 eV response cutoff): 9.4 min on 32 vCPUs (AMD EPYC).", "VASP, RPA@r²SCAN total energy at reduced cutoffs with its ground state, 2 runs (5 atoms, 400 eV cutoff, bands to 220 eV, 150 eV response cutoff): 59 s (3×3×3 k-mesh) and 5.6 min (4×4×4 k-mesh) on 16 vCPUs.", "Together these used 7.1 vCPU-hours."]}}